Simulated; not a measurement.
{"formula": "Sr2PtAu3Zn4", "space_group": "P-4m2", "property": "electric field gradients and quadrupole couplings", "method": {"name": "r²SCAN", "program": "dft", "known_error": "These runs use's own PAW data, which differ from the ground state's."}, "notes": ["The gradients are for atoms at rest. Vzz is the tensor's principal value of largest size. A coupling is the size of eQVzz/h, for the isotope's tabulated quadrupole moment Q (Stone, IAEA, INDC(NDS)-0833, 2021). A site's number counts its element's sites in the structure's order.", "Spin–orbit coupling is left out, which can move the gradients at and beside Pt and Au. In our tests it moved some heavy elements' by next to nothing, and Bi's in Bi₂Se₃ by over half.", "At Sr, Pt, Zn1, Zn2 and Zn3, a coarser mesh of k-points may change the gradient by up to a quarter, or by 0.04 × 10²¹ V/m² where it is small.", "We haven't compared a gradient at Pt with measurement, so the known error doesn't cover it."], "values": {"sites": {"Sr": {"Vzz_1e21_V_per_m2": 0.61, "asymmetry": 0.71, "isotope": "87Sr", "quadrupole_coupling_size_MHz": 4.47, "highest_NQR_line_MHz": 0.715}, "Pt": {"Vzz_1e21_V_per_m2": 13.0, "asymmetry": 0.0}, "Au1": {"Vzz_1e21_V_per_m2": 24.2, "asymmetry": 0.0, "Vzz_axis": "along c", "isotope": "197Au", "quadrupole_coupling_size_MHz": 320, "highest_NQR_line_MHz": 160}, "Au2": {"Vzz_1e21_V_per_m2": -7.98, "asymmetry": 0.13, "Vzz_axis": "along c (towards a neighbouring Zn)", "isotope": "197Au", "quadrupole_coupling_size_MHz": 106, "highest_NQR_line_MHz": 52.9}, "Zn1": {"Vzz_1e21_V_per_m2": 2.15, "asymmetry": 0.0, "isotope": "67Zn", "quadrupole_coupling_size_MHz": 6.36, "highest_NQR_line_MHz": 1.91}, "Zn2": {"Vzz_1e21_V_per_m2": 2.28, "asymmetry": 0.0, "isotope": "67Zn", "quadrupole_coupling_size_MHz": 6.74, "highest_NQR_line_MHz": 2.02}, "Zn3": {"Vzz_1e21_V_per_m2": 2.56, "asymmetry": 0.35, "isotope": "67Zn", "quadrupole_coupling_size_MHz": 7.57, "highest_NQR_line_MHz": 2.22}}}, "structure": {"cell": {"a": 4.532, "c": 10.142}, "sites": [["Sr", "2g", 0, 0.5, 0.2406], ["Pt", "1a", 0, 0, 0], ["Au", "1b", 0.5, 0.5, 0], ["Au", "2g", 0, 0.5, 0.6282], ["Zn", "1c", 0.5, 0.5, 0.5], ["Zn", "1d", 0, 0, 0.5], ["Zn", "2g", 0, 0.5, 0.8811]], "relaxed_in": "r²SCAN", "starting_structure": "a calculated one from the Alexandria database"}, "ground_state": {"method": "r²SCAN", "program": "dft", "energy_above_hull_meV_per_atom": 31, "magnetic_order": "none"}, "notes_on_the_results": {"notes": ["By Löwdin's projections in the DFT code, Au1's d orbitals hold 9.75 electrons, and dxy + dx²−y² − (dxz + dyz)/2 − dz² is 0.00, with z along the axis of Vzz; Au2's d orbitals hold 9.76 electrons, and dxy + dx²−y² − (dxz + dyz)/2 − dz² is 0.00, with z along the axis of Vzz. These counts move charge from anions to cations, so they compare only between sites with like neighbours, and to about 0.03 electron. A positive imbalance makes Vzz more positive, but uneven p orbitals, which aren't counted, often outweigh it.", "The gradient at Pt is what is left of large parts that cancel.", "The gradient at Au1 and Au2 is less sure than the known error says. Those of linear gold(I) were 11 to 38% too small, and those of square-planar gold(III) up to 1.9 mm/s off, most of all where the measured one is near zero."]}, "run_times": {"this_property": ["r²SCAN single point with electric field gradients (10 atoms, 1,960 k-points): 3.5 min on 4 vCPUs (Intel Xeon).", "r²SCAN single point with electric field gradients on a coarser k-mesh as a check (10 atoms, 968 k-points): 1.8 min on 4 vCPUs (Intel Xeon).", "r²SCAN single point (10 atoms, 432 k-points): 42 s on 4 vCPUs (AMD EPYC).", "Together these used 24 vCPU-minutes."]}}